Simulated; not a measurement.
{"formula": "Sr2YNbO6", "space_group": "Pn-3", "property": "lattice thermal conductivity", "of": {"temperature_K": 300}, "method": {"name": "harmonic phonons by finite displacements in r²SCAN", "program": "Our DFT code for the forces and phonopy 4.13 for the interpolation, with our own scripts for the force constants and sums", "known_error": "In our tests of r²SCAN, 11 of 136 crystals with a measured structure had an imaginary mode, and in 7 crystals whose lowest mode was at 20i to 73i cm⁻¹, VASP's lay within 9 cm⁻¹ of it."}, "notes": ["The remaining notes are on the crystal's structure and ground state.", "In a wide-gap oxide of Ti, V, Nb, Ta, Mo or W, the gap in r²SCAN is typically 0 to 15% below the measured edge of absorption, by our tests."], "caution": "Some of these results are doubtful; see the notes after them.", "structure": {"origin_choice": 2, "cell": {"a": 8.289}, "sites": [["Sr", "2a", 0.25, 0.25, 0.25], ["Sr", "6d", 0.25, 0.75, 0.75], ["Y", "4b", 0, 0, 0], ["Nb", "4c", 0.5, 0.5, 0.5], ["O", "24h", 0.0314, 0.5371, 0.7645]], "relaxed_in": "r²SCAN", "starting_structure": "a calculated one from the Materials Project"}, "values": {"conductivity_W_per_m_K": null}, "ground_state": {"method": "r²SCAN", "program": "our DFT code", "energy_above_hull_meV_per_atom": 24, "magnetic_order": "none"}, "notes_on_the_results": {"notes": ["No conductivity was calculated, since the Boltzmann equation needs every phonon to be real.", "There are imaginary modes at 4 of the 4 wavevectors that were calculated. The lowest calculated mode is 77i cm⁻¹ at Γ. It has 63% of its kinetic energy on O and 37% on Sr. O moves furthest. So the crystal would distort at 0 K, unless zero-point motion prevents it. Heat can make such a structure stable, which harmonic phonons can't show.", "The remaining notes are on the crystal's structure and ground state.", "The crystal lies 24 meV per atom above another structure of this formula, a measured one (COD 2100265) in space group P2_1/c."]}, "run_times": {"this_property": ["Our DFT code, r²SCAN single point (40 atoms, 16 k-points): 56 s on 4 vCPUs (Intel Xeon).", "Our DFT code, r²SCAN single point, 51 runs: from 8 s (40 atoms, 16 k-points) to 49 s (80 atoms, 8 k-points) on 16 vCPUs, summing to 18 min.", "Our DFT code, r²SCAN DFPT permittivity and Born charges with their ground state (40 atoms, 3×3×3 k-mesh, further k-points of its own for the field's response): 23 s on 16 vCPUs (AMD EPYC).", "phonopy, phonon spectrum and thermal properties from given force constants (40 atoms): 6 s on 4 vCPUs (AMD EPYC).", "phonopy, phonon density of states from given force constants (40 atoms): 3 s on 4 vCPUs (AMD EPYC).", "Together these used 5.1 vCPU-hours."]}}